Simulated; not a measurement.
{"formula": "MnSiO3", "space_group": "C2/c", "property": "refractive index and optical absorption", "method": {"name": "r²SCAN+U by independent particles, moved to HSE06's gap, without excitons, local fields, phonons or spin–orbit coupling", "program": "dft", "known_error": "We have no test on magnets, and in our tests on 54 other crystals with direct gaps over 1.2 eV, it missed the refractive index measured below the gap by 3% on average."}, "notes": ["In a magnet one shift for all transitions is crude, and those within an ion's own shell, which colour many such crystals, are missing.", "The onsets share the error of HSE06's gap. We have no test on such salts of divalent manganese, and in our tests on ten ionic halides without moments, to which it gave 4 to 6 eV, HSE06 was 1.1 to 2.6 eV narrower than the measured band gap.", "The remaining notes are on the crystal's structure and ground state.", "In our tests on oxides of divalent Mn or Ni, the gap in r²SCAN with a U was mostly too narrow, by up to 1.8 eV.", "r²SCAN+U can choose the wrong magnetic order, or give one to a crystal that really has none."], "caution": "The crystal's structure or ground state is in some doubt; see the notes after the results.", "values": {"refractive_index_at_long_wavelengths": 1.71, "electronic_permittivity": 2.93, "refractive_index_at_589_nm": 1.73, "refractive_index_at_589_nm_by_polarisation": {"at 19° from a": 1.72, "along b": 1.73, "at 38° from c": 1.75}, "birefringence_at_long_wavelengths": 0.028, "birefringence_at_589_nm": 0.029, "abbe_number": 56, "onset_of_direct_absorption_at_1_per_μm_eV": 5.27, "onset_above_band_gap_eV": 1.05, "onset_of_direct_absorption_at_10_per_μm_eV": 7.12, "direct_absorption_at_589_nm_per_μm": 0, "efficiency_of_an_ideal_solar_cell_0.5_μm_thick_by_direct_absorption_percent": 0.0}, "measured": ["Measured on MnSiO3 (rhodonite, P-1): refractive index 1.73 (at 589 nm, anisotropic crystal).", "Measured on MnSiO3 (rhodonite, P-1): refractive index 1.7 (at 589 nm).", "Measured on MnSiO3 (rhodonite, P-1): refractive index 1.733 (at 589 nm).", "Measured on MnSiO3 (rhodonite, P-1): size of the birefringence 0.013 (single crystal, at 589 nm).", "Measured on MnSiO3 (rhodonite, P-1): size of the birefringence 0.01."], "structure": {"cell": {"a": 9.917, "b": 9.253, "c": 5.362, "beta": 109.28}, "sites": [["Mn", "4e", 0, 0.1018, 0.25], ["Mn", "4e", 0, 0.742, 0.25], ["Si", "8f", 0.2022, 0.4142, 0.2308], ["O", "8f", 0.1245, 0.0892, 0.661], ["O", "8f", 0.1258, 0.2611, 0.1393], ["O", "8f", 0.1477, 0.4832, 0.4637]], "relaxed_in": "r²SCAN+U (U = 1.7 eV on Mn)", "starting_structure": "a calculated one from the Materials Project"}, "ground_state": {"method": "r²SCAN+U", "program": "dft", "energy_above_hull_meV_per_atom": 5, "magnetic_order": "antiferromagnetic"}, "notes_on_the_results": {"notes": ["Every transition is moved up by 1.03 eV, which makes the least direct gap 4.40 eV, as in HSE06. The band gap in HSE06 is 4.23 eV, and without phonons nothing is absorbed between the two.", "The transition across r²SCAN+U's least direct gap, at Γ, is forbidden or nearly so: its Kane energy 2|p|²/m is under 0.01 eV. The first transition at that point whose mean Kane energy is 1 eV or more lies 2.81 eV higher.", "Direct absorption that is under 1 per μm, but can still matter in a thick piece, begins at the least direct gap of 4.40 eV.", "Some polarisation reaches 1 per μm at 5.16 eV, and at 5.44 eV all of them do, a spread of 0.28 eV. The first polarisation lies at 29° from a and the last at 45° from c, 87° apart.", "Up to 11 eV, the mean ε₂, smoothed, has a peak of 2.7 at 9.9 eV.", "The remaining notes are on the crystal's structure and ground state.", "The crystal lies 5 meV per atom above another structure of this formula, a measured one (COD 1544673) in space group P-1."]}, "run_times": {"this_property": ["HSE06 single point with band energies (20 atoms, 24 k-points, bands at 3 k-points, spin-polarised): 39 s on 16 vCPUs (AMD EPYC).", "r²SCAN+U single point with independent-particle optics, 2 runs (20 atoms, 168 k-points, spin-polarised): 35 s (1 k-point for the optics, 50 empty bands) and 14 min (74 empty bands) on 16 vCPUs (AMD EPYC).", "Together these used 4.0 vCPU-hours."]}}